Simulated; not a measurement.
{"material": "amorphous SiO₂/largely crystalline HfO₂ with an oxide layer of 75% Sn and 25% Ti", "family": "dipole layers between amorphous silica and largely crystalline hafnia", "design": {"dopant": "Ti", "codopant": "Sn", "share": 75}, "added_cations_1e14_per_cm2": {"Sn": 5.44, "Ti": 1.81}, "method": "Learned potentials made this structure. NEP89 quenched the two films, and PET-MAD relaxed them, and then, with every mass set to 25 u, melted the middle of the stack at 5000 K, held it at 3200 K for 4.5 ps, cooled it to 1400 K in 9 ps and then to 100 K, and relaxed it. r²SCAN at 500 eV (PAW, Γ point, dipole correction) then relaxed it for up to 12 steps, towards 0.12 eV/Å. Atoms tagged 0 stayed where the potentials put them, and those tagged 2 moved as one body. The undoped stacks' and crystalline oxides' values were calculated beforehand in the DFT code, with the same PAW files. A threshold shift is the vacuum step of a blank, which is the same stack with a layer of HfO₂, less this stack's.", "check_against_measurements": "This method missed its check: for six elements, differences between mean shifts were 0.32 V off, where 0.25 was allowed and predicting no change gives 0.44. That supports a large change's direction, and not its size. The other quantities are unchecked. No measured shift was compared for Sn. Measured with Ti alone, in other stacks: about +0.25 V for 1 nm of its oxide (Maeng et al., Applied Physics Letters 96, 082905, 2010).", "limits": "There is no silicon channel, gate metal or fixed charge, and the layer was put at the interface by hand. The potentials have no explicit long-range electrostatics. PET-MAD's energies favour large dipoles more than r²SCAN's do, so it probably exaggerates differences between layers. The slab's free faces can set its gap. The melt's height is fixed by an assumed volume for each oxide, which the added thickness mostly repeats.", "note": "This is one small glass. Its step scatters from glass to glass by 0.6 to 1.2 V, depending on the layer, so only the mean of many is a prediction. A state's shares are as the DFT code divides it among the atoms, and another division would give other shares.", "zero_of_the_shifts": "The blank only adds HfO₂ to HfO₂, which should shift nothing, yet its vacuum step lies 0.26 ± 0.05 V from that of the stack with no layer, for an unknown cause. So the zero of these shifts is unsure by about that much, and those from the blank were mostly more negative than the measured ones. This layer's mean shift is negative from the blank and positive from the stack with no layer, so the calculation doesn't show which way it moves a threshold.", "threshold_shift_of_all_cells_V": {"mean": -0.177, "standard_error": 0.064, "cells": 120, "mean_from_the_stack_with_no_layer": 0.059}, "r2SCAN": {"vacuum_step_hafnia_less_silica_eV": -0.43, "slab_gap_eV": 2.264, "highest_filled_state_shares": {"O": 0.94, "Si": 0.0, "Hf": 0.05, "Sn": 0.0, "Ti": 0.0}, "lowest_empty_state_shares": {"O": 0.54, "Si": 0.03, "Hf": 0.05, "Sn": 0.38, "Ti": 0.01}, "threshold_shift_V": -0.024, "largest_force_left_eV_per_angstrom": 0.795, "dopants": {"Sn": {"effective_coordination_number": 5.1, "oxygen_bond_angstrom": 2.044, "share_of_its_oxygens_on_Si": 0.31, "share_of_its_oxygens_on_Hf": 0.65}, "Ti": {"effective_coordination_number": 4.45, "oxygen_bond_angstrom": 1.854, "share_of_its_oxygens_on_Si": 0.0, "share_of_its_oxygens_on_Hf": 0.71}}, "Si_O_Si_bridges": 42, "oxygens_on_one_Si": 12, "O_O_bonds": 0}, "structure_from_the_learned_potentials": {"cell_angstrom": [10.5, 10.5, 29.0], "elements": "O O Si Si Si O O O Si O O Si O O Si O Si O Si Si O O O O O Si O Si O O O O Si O Si Si O O Si O O O O Si O O O O O O Si O O Si O O O O O O Si O Si O Si Si O O O Si Si O O O O O O O Hf O O Hf O Hf O Hf Hf O Hf O Hf Hf O O Hf O O O Hf O O O O O O Hf O O Hf O O Hf O O Hf O Hf O Hf O Hf Hf Hf O Hf O Hf O O O Hf O O O O O O O O O Hf O O Hf O Sn O O O O Sn Sn O O O O O O Sn O Ti Sn O O Sn O Ti O", "tags": "111000111001100110111010000111100000001000100111101011110011111010111000221111211121221112211211222122211221112111112111122122111212121122111112111111111111111111111111", "positions_angstrom": [[5.846, 8.431, 9.901], [9.048, 10.106, 10.89], [0.98, 6.746, 10.713], [5.177, 0.056, 6.75], [10.236, 8.836, 7.136], [8.065, 0.122, 8.449], [3.264, 3.605, 12.126], [1.448, 0.172, 10.433], [5.876, 0.57, 12.487], [1.141, 4.42, 7.529], [4.697, 5.555, 5.569], [1.747, 3.755, 11.54], [5.803, 6.482, 14.905], [2.021, 5.082, 5.165], [1.091, 3.98, 5.963], [3.747, 9.84, 10.473], [9.486, 6.323, 14.88], [6.965, 6.523, 6.713], [9.399, 10.47, 9.35], [4.829, 4.749, 9.39], [1.078, 6.446, 9.124], [5.476, 10.496, 8.313], [8.191, 6.695, 9.152], [4.266, 1.364, 6.351], [8.49, 2.088, 6.72], [3.159, 6.142, 5.695], [2.283, 10.496, 5.379], [5.242, 9.911, 9.822], [1.51, 5.356, 11.347], [10.254, 1.329, 9.035], [5.17, 6.059, 10.238], [9.384, 10.019, 6.34], [2.674, 8.983, 5.893], [4.204, 9.258, 6.47], [2.622, 1.268, 6.363], [8.585, 3.684, 6.376], [8.774, 4.814, 7.557], [2.877, 6.382, 7.282], [1.346, 1.386, 9.358], [6.706, 0.15, 6.144], [2.934, 7.616, 5.011], [1.292, 8.655, 6.724], [9.872, 0.272, 13.438], [8.154, 0.487, 6.871], [1.854, 2.555, 5.784], [7.323, 7.031, 11.545], [3.215, 4.708, 9.186], [4.875, 10.22, 13.434], [5.21, 3.51, 10.369], [9.471, 7.399, 6.943], [4.898, 3.499, 11.983], [7.084, 4.106, 5.786], [8.702, 4.795, 11.019], [8.891, 0.568, 12.176], [6.051, 0.31, 10.904], [5.749, 4.588, 12.79], [10.009, 3.853, 5.53], [5.543, 4.683, 7.933], [2.085, 9.827, 12.838], [9.954, 7.085, 11.096], [8.545, 6.371, 10.712], [9.203, 3.469, 18.259], [2.325, 9.566, 11.235], [2.164, 1.002, 7.923], [5.793, 7.294, 11.069], [2.068, 5.464, 8.346], [8.01, 2.935, 14.135], [1.656, 2.771, 10.188], [5.35, 2.076, 12.617], [8.352, 6.4, 7.575], [6.032, 5.204, 6.459], [10.206, 9.215, 8.716], [9.426, 3.292, 22.344], [1.92, 10.152, 21.726], [9.695, 1.65, 20.261], [7.28, 0.931, 16.712], [1.872, 2.754, 15.904], [10.314, 4.986, 20.557], [3.362, 8.552, 22.174], [0.748, 1.812, 18.234], [6.598, 6.483, 18.72], [9.526, 8.342, 17.609], [10.004, 8.636, 23.989], [5.865, 3.577, 20.93], [1.95, 1.557, 23.65], [3.131, 1.516, 21.988], [5.979, 10.11, 17.688], [5.015, 5.619, 21.064], [6.515, 7.146, 16.741], [4.18, 3.334, 22.14], [8.737, 1.373, 22.14], [0.742, 10.472, 19.791], [9.688, 10.246, 18.389], [6.861, 4.708, 22.885], [5.93, 0.25, 21.086], [6.23, 3.57, 18.789], [9.816, 6.986, 22.103], [7.263, 7.699, 23.915], [5.988, 6.572, 22.964], [5.419, 3.323, 15.544], [9.931, 10.127, 21.849], [1.555, 3.508, 21.851], [2.031, 8.604, 23.804], [6.925, 2.085, 21.74], [7.096, 5.0, 16.666], [0.677, 6.878, 23.564], [1.774, 6.768, 21.865], [1.953, 1.638, 20.32], [5.234, 7.471, 19.89], [2.586, 5.009, 20.102], [1.943, 4.983, 23.874], [2.523, 1.325, 17.216], [9.504, 6.489, 18.56], [0.61, 3.356, 12.637], [0.222, 3.488, 16.589], [6.095, 8.972, 15.69], [8.77, 5.196, 22.105], [3.138, 8.211, 15.2], [0.597, 3.183, 19.935], [2.106, 6.695, 18.155], [0.863, 6.586, 19.887], [3.074, 5.128, 22.165], [0.562, 3.34, 23.545], [7.141, 0.752, 19.26], [8.433, 8.495, 22.51], [9.946, 1.375, 23.832], [8.382, 0.844, 15.064], [7.756, 4.428, 20.5], [4.385, 0.618, 17.086], [7.43, 10.289, 22.508], [0.561, 9.243, 14.669], [9.967, 5.166, 23.885], [7.54, 8.683, 17.745], [5.447, 8.344, 21.727], [7.49, 6.972, 21.472], [0.309, 8.451, 19.597], [3.992, 6.719, 23.226], [4.358, 10.476, 22.412], [9.546, 1.92, 16.176], [5.522, 9.487, 19.578], [8.684, 1.445, 18.243], [3.299, 7.875, 20.284], [4.75, 1.721, 20.476], [0.738, 10.225, 23.438], [8.582, 7.093, 16.016], [7.985, 5.03, 18.631], [8.471, 5.48, 13.834], [7.429, 0.329, 13.055], [9.353, 9.697, 15.661], [4.897, 7.701, 12.341], [9.125, 3.739, 12.629], [6.661, 4.578, 14.591], [3.527, 3.125, 17.961], [1.885, 0.152, 15.526], [1.902, 8.02, 11.032], [4.735, 8.105, 17.729], [1.089, 4.35, 18.221], [10.344, 5.123, 15.559], [2.752, 8.366, 17.201], [8.854, 2.052, 11.616], [2.859, 4.926, 18.328], [2.867, 1.093, 13.907], [0.8, 8.352, 16.52], [2.191, 10.009, 18.319], [4.896, 8.262, 14.247], [10.374, 7.432, 14.096], [5.193, 3.761, 17.281], [4.423, 5.423, 17.432]]}, "structure_after_r2SCAN": {"cell_angstrom": [10.5, 10.5, 29.0], "elements": "O O Si Si Si O O O Si O O Si O O Si O Si O Si Si O O O O O Si O Si O O O O Si O Si Si O O Si O O O O Si O O O O O O Si O O Si O O O O O O Si O Si O Si Si O O O Si Si O O O O O O O Hf O O Hf O Hf O Hf Hf O Hf O Hf Hf O O Hf O O O Hf O O O O O O Hf O O Hf O O Hf O O Hf O Hf O Hf O Hf Hf Hf O Hf O Hf O O O Hf O O O O O O O O O Hf O O Hf O Sn O O O O Sn Sn O O O O O O Sn O Ti Sn O O Sn O Ti O", "tags": "111000111001100110111010000111100000001000100111101011110011111010111000221111211121221112211211222122211221112111112111122122111212121122111112111111111111111111111111", "positions_angstrom": [[5.909, 8.35, 9.764], [9.028, 9.988, 10.797], [1.052, 6.8, 10.793], [5.177, 0.056, 6.75], [10.236, 8.836, 7.136], [8.065, 0.122, 8.449], [3.36, 3.66, 12.143], [1.549, 0.211, 10.487], [6.009, 0.532, 12.422], [1.141, 4.42, 7.529], [4.697, 5.555, 5.569], [1.867, 3.765, 11.516], [6.174, 6.255, 14.626], [2.021, 5.082, 5.165], [1.091, 3.98, 5.963], [3.834, 9.763, 10.451], [9.93, 6.108, 14.612], [6.965, 6.523, 6.713], [9.413, 10.47, 9.307], [4.822, 4.663, 9.366], [1.215, 6.521, 9.2], [5.476, 10.496, 8.313], [8.206, 6.73, 9.136], [4.266, 1.364, 6.351], [8.49, 2.088, 6.72], [3.159, 6.142, 5.695], [2.283, 10.496, 5.379], [5.308, 9.838, 9.777], [1.561, 5.372, 11.391], [10.306, 1.307, 9.048], [5.223, 5.938, 10.24], [9.384, 10.019, 6.34], [2.674, 8.983, 5.893], [4.204, 9.258, 6.47], [2.622, 1.268, 6.363], [8.585, 3.684, 6.376], [8.774, 4.814, 7.557], [2.877, 6.382, 7.282], [1.395, 1.389, 9.372], [6.706, 0.15, 6.144], [2.934, 7.616, 5.011], [1.292, 8.655, 6.724], [10.062, 0.197, 13.168], [8.154, 0.487, 6.871], [1.854, 2.555, 5.784], [7.384, 6.943, 11.506], [3.212, 4.686, 9.177], [5.149, 10.13, 13.491], [5.168, 3.353, 10.278], [9.471, 7.399, 6.943], [4.939, 3.379, 11.903], [7.084, 4.106, 5.786], [8.839, 4.752, 10.818], [9.017, 0.539, 11.992], [6.143, 0.213, 10.868], [6.029, 4.32, 12.583], [10.009, 3.853, 5.53], [5.543, 4.683, 7.933], [2.482, 10.094, 12.919], [9.997, 7.087, 11.092], [8.631, 6.34, 10.653], [9.83, 3.32, 17.821], [2.462, 9.654, 11.306], [2.164, 1.002, 7.923], [5.894, 7.217, 10.934], [2.068, 5.464, 8.346], [8.311, 2.801, 13.89], [1.729, 2.792, 10.163], [5.144, 1.884, 12.595], [8.352, 6.4, 7.575], [6.032, 5.204, 6.459], [10.206, 9.215, 8.716], [9.92, 3.108, 21.9], [2.414, 9.969, 21.281], [10.33, 1.512, 19.846], [7.685, 0.83, 16.466], [2.732, 2.274, 15.293], [10.799, 4.788, 20.08], [3.856, 8.369, 21.73], [1.26, 1.744, 17.632], [7.13, 6.271, 18.334], [9.937, 8.222, 17.32], [10.498, 8.452, 23.544], [6.38, 3.384, 20.526], [2.444, 1.374, 23.206], [3.625, 1.332, 21.543], [6.411, 9.904, 17.251], [5.48, 5.43, 20.581], [7.004, 6.928, 16.405], [4.673, 3.151, 21.696], [9.231, 1.189, 21.695], [1.12, 10.242, 19.558], [10.21, 10.156, 18.006], [7.355, 4.525, 22.44], [6.434, 0.065, 20.653], [6.838, 3.242, 18.386], [10.31, 6.802, 21.659], [7.757, 7.515, 23.471], [6.482, 6.389, 22.519], [5.814, 3.058, 15.268], [10.425, 9.944, 21.405], [2.049, 3.324, 21.406], [2.525, 8.42, 23.36], [7.407, 1.9, 21.362], [7.541, 4.782, 16.319], [1.171, 6.695, 23.12], [2.268, 6.584, 21.421], [2.565, 1.451, 19.642], [5.745, 7.292, 19.476], [2.931, 4.761, 19.662], [2.437, 4.799, 23.429], [3.134, 1.142, 17.503], [10.003, 6.344, 18.224], [0.765, 3.271, 12.605], [0.894, 3.138, 16.003], [6.62, 8.784, 15.306], [9.264, 5.012, 21.661], [3.498, 8.016, 14.908], [1.176, 3.112, 19.401], [2.58, 6.568, 17.829], [1.302, 6.443, 19.535], [3.568, 4.945, 21.72], [1.056, 3.157, 23.1], [7.744, 0.499, 19.004], [8.927, 8.312, 22.066], [10.44, 1.192, 23.388], [8.75, 0.674, 14.798], [8.263, 4.231, 20.058], [4.725, 0.333, 16.314], [7.924, 10.105, 22.064], [0.925, 9.069, 14.476], [10.461, 4.983, 23.441], [7.929, 8.556, 17.427], [5.941, 8.16, 21.282], [7.977, 6.806, 21.02], [0.696, 8.3, 19.243], [4.486, 6.535, 22.781], [4.852, 10.293, 21.968], [10.019, 1.751, 15.737], [5.859, 9.378, 19.111], [9.152, 1.328, 17.932], [3.816, 7.655, 19.866], [5.253, 1.527, 20.005], [1.232, 10.042, 22.994], [9.039, 6.883, 15.763], [8.577, 4.847, 18.219], [8.836, 5.36, 13.586], [7.572, 0.371, 12.93], [9.74, 9.516, 15.405], [4.993, 7.713, 12.175], [9.338, 3.656, 12.368], [7.022, 4.365, 14.323], [4.109, 2.963, 17.708], [2.261, -0.233, 15.644], [1.875, 8.126, 11.275], [5.185, 7.925, 17.278], [1.702, 4.15, 17.561], [10.783, 4.858, 15.209], [3.154, 8.271, 16.89], [8.978, 1.991, 11.358], [3.358, 4.847, 17.908], [3.65, 0.654, 14.507], [1.181, 8.1, 16.277], [2.782, 9.762, 18.247], [5.276, 7.994, 14.069], [10.826, 7.251, 13.876], [5.74, 3.603, 16.98], [4.95, 5.278, 17.096]]}, "run_times": ["melt and quench of 2 cells with the learned potential PET-MAD, 64 runs (168 atoms): 2,033 to 5,583 s each on 4 vCPUs (AMD EPYC, Intel Xeon).", "r²SCAN relaxation, 127 runs (168 atoms): 109 to 1,089 s each on 16 vCPUs (AMD EPYC, Intel Xeon).", "HSE06 single point, 3 runs (168 atoms): 490 to 1,494 s each on 16 vCPUs (AMD EPYC, Intel Xeon)."]}